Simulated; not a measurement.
{"formula": "V3SiS6", "space_group": "P6_3/mcm", "property": "band gap and magnetic moments under pressure", "method": {"name": "r²SCAN, from cells of slightly less and more volume with the shape and atoms relaxed, at 0 K", "program": "dft", "known_error": "In our tests of r²SCAN on nine mostly stiff crystals without moments, the gap's dE/d ln V was on average 1.0 eV from the measured one and its dE/dP 7 meV per GPa, though a soft crystal's error per GPa can be many times that, and those tests say nothing of a magnet's slopes."}, "notes": ["The remaining notes are on the crystal's structure and ground state.", "A non-collinear magnetic order, of which none was calculated, may be lower.", "r²SCAN can choose the wrong magnetic order, or give one to a crystal that really has none."], "caution": "Some of these results are doubtful; see the notes after them.", "values": {"gap_slope_with_pressure_meV_per_GPa": -12.9, "gap_slope_with_log_volume_eV": 0.88, "least_direct_gap_slope_with_log_volume_eV": -3.89, "log_moment_slope_with_log_volume": 1.54, "hydrostatic_bulk_modulus_GPa": 68.5}, "structure": {"cell": {"a": 5.651, "c": 11.859}, "sites": [["Si", "2b", 0, 0, 0], ["V", "2a", 0, 0, 0.25], ["V", "4c", "1/3", "2/3", 0.25], ["S", "12k", 0.3248, 0, 0.1247]], "relaxed_in": "r²SCAN", "starting_structure": "a guess, made by putting other elements into a known structure and scaling its cell"}, "ground_state": {"method": "r²SCAN", "program": "dft", "energy_above_hull_meV_per_atom": 228, "band_gap_eV": 0.18, "magnetic_order": "antiferromagnetic"}, "notes_on_the_results": {"notes": ["With 1% less and more volume (steps of 0.01 in ln V), and the shape and atoms relaxed, in the same magnetic order, the pressure changes by +0.70 and −0.67 GPa, which is a bulk modulus of 68.5 GPa. Each 1% of volume changes a by 0.31% and c by 0.38%.", "The r²SCAN gap changes by −9 meV when squeezed and by +9 meV when stretched, so dE/d ln V is 0.88 eV and dE/dP is −12.9 meV per GPa.", "The least direct gap changes by +39 meV when squeezed and by −38 meV when stretched, so its dE/d ln V is −3.89 eV and its dE/dP is 56.8 meV per GPa.", "The integral of the spin density's size, which is 0.50 μB per atom, changes by −1.57% when squeezed and by +1.50% when stretched, so d ln m/d ln V is 1.54.", "A slope of under 1 eV in the volume is within the method's error, so even its sign is unsure.", "The remaining notes are on the crystal's structure and ground state.", "Calculated moments can open a gap as narrow as this crystal's in one that is really a metal, as r²SCAN's do in TaSe₂, though a real gap may also be wider."]}, "run_times": {"this_property": ["r²SCAN relaxation in a fixed cell, 5 runs (20 atoms, 196 k-points, spin-polarised): from 14 s (2 steps) to 71 s (5 steps) on 16 vCPUs, summing to 3.3 min.", "r²SCAN single point with band energies, 3 runs (20 atoms, 196 k-points, bands at 82 k-points, spin-polarised): 28 to 89 s each on 16 vCPUs, summing to 2.6 min.", "Together these used 94 vCPU-minutes."]}}